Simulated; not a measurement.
{"formula": "TiVMnCo", "space_group": "F-43m", "property": "magnetocrystalline anisotropy and orbital moments", "method": {"name": "r²SCAN with spin–orbit coupling, by second variation with a local stand-in for r²SCAN's exchange–correlation kernel in the spins' response", "program": "dft", "known_error": "We haven't tested its orbital moments against measurements."}, "notes": ["Orbital moments are means over a site's atoms, within atomic spheres, in second variation, and positive where parallel to the atom's spin.", "The finest k-mesh has 729 points, with 41 empty bands and a smearing of 0.1 eV.", "The remaining notes are on the crystal's structure and ground state.", "r²SCAN puts the magnetic metals Cr, Fe and Co too low in energy beside many of their compounds, so one that has been made can seem unstable, most of all where that element is among its competing phases.", "r²SCAN can give a metal moments that are too large, or that the real one lacks, and can choose the wrong order."], "values": {"anisotropy_constant_MJ_per_m3": null, "spin_magnetisation_T": 0.25, "orbital_moments_μB": {"spins along a": {"Ti": -0.005, "Mn": 0.005, "Co": 0.036}}}, "structure": {"cell": {"a": 5.83}, "sites": [["Ti", "4a", 0, 0, 0], ["V", "4b", 0.5, 0.5, 0.5], ["Mn", "4c", 0.25, 0.25, 0.25], ["Co", "4d", 0.75, 0.75, 0.75]], "relaxed_in": "r²SCAN", "starting_structure": "a calculated one from the Alexandria database"}, "ground_state": {"method": "r²SCAN", "program": "dft", "energy_above_hull_meV_per_atom": 137, "magnetic_order": "ferrimagnetic"}, "notes_on_the_results": {"notes": ["Spin–orbit coupling is added to the collinear state by second variation. In r²SCAN the spin moments within atomic spheres are Ti −0.09, V 0.34, Mn −0.28, Co 1.25 μB.", "The crystal and its order are cubic, so to second order in the coupling no direction is favoured. The fourth-order constant that is left isn't calculated. In a metal it is usually some hundredths of a MJ/m³, but can be much more where an atom has a large orbital moment."]}, "run_times": {"this_property": ["r²SCAN single point with force-theorem magnetic anisotropy (4 atoms, 9×9×9 k-mesh, spin-polarised): 40 s on 4 vCPUs (Intel Xeon)."]}}